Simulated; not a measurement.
{"formula": "NiPtSnO6", "space_group": "P4_2nm", "property": "magnetic moments under pressure", "method": {"name": "r²SCAN+U (U = 2.4 eV on Ni), from cells of slightly less and more volume with the shape and atoms relaxed, at 0 K", "program": "dft", "known_error": "In our tests of r²SCAN on three strongly magnetic metals, the net moment's fall with pressure was within 12% of the measured one in two of them, but three times too small in YFe₂, and in 29 crystals whose d ln m/d ln V was 1 or more, another meta-GGA found no magnetic order in half, and typically differed by a factor of two in the rest."}, "notes": ["The values leave out spin–orbit coupling.", "The remaining notes are on the crystal's structure and ground state.", "The magnetic orders were compared without spin–orbit coupling, which is strong on Pt, and can change which is lowest.", "r²SCAN+U can choose the wrong magnetic order, or give one to a crystal that really has none."], "caution": "The crystal's structure or ground state is in some doubt; see the notes after the results.", "structure": {"cell": {"a": 4.595, "c": 9.411}, "sites": [["Ni", "2a", 0, 0, 0], ["Pt", "2a", 0, 0, 0.335], ["Sn", "2a", 0, 0, 0.668], ["O", "4c", 0.1875, 0.1875, 0.1702], ["O", "4c", 0.1945, 0.1945, 0.4943], ["O", "4c", 0.204, 0.204, 0.8357]], "relaxed_in": "r²SCAN+U (U = 2.4 eV on Ni)", "starting_structure": "a calculated one from the Alexandria database"}, "values": {"log_moment_slope_with_log_volume": 3.26, "hydrostatic_bulk_modulus_GPa": 159}, "ground_state": {"method": "r²SCAN+U", "program": "dft", "energy_above_hull_meV_per_atom": 89, "magnetic_order": "antiferromagnetic"}, "notes_on_the_results": {"notes": ["With 2% less and more volume (steps of 0.02 in ln V), and the shape and atoms relaxed, in the same magnetic order, the pressure changes by +3.10 and −3.24 GPa, which is a bulk modulus of 159 GPa. Each 1% of volume changes a by 0.45% and c by 0.11%.", "The integral of the spin density's size, which is 0.35 μB per atom, changes by −8.04% when squeezed and by +5.00% when stretched, so d ln m/d ln V is 3.26.", "The remaining notes are on the crystal's structure and ground state.", "The crystal comes out as a metal with its U, which suits insulators: a U favours moments, and an order of charges or orbitals that would open a gap can be missed."]}, "run_times": {"this_property": ["r²SCAN+U relaxation in a fixed cell, 7 runs (36 atoms, 243 k-points, spin-polarised): from 62 s (2 steps) to 2.0 min (5 steps) on 16 vCPUs (AMD EPYC), summing to 11 min."]}}